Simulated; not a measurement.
{"formula": "ErAu2", "space_group": "I4/mmm", "property": "formation and cohesive energy", "units": {"formation energy": "eV per atom"}, "notes": ["The measured volume is a single paper's, mostly at room temperature, and other papers' can differ from it by 1 or 2%.", "These energies are for 0 K, without zero-point motion, and without spin–orbit coupling unless their method names it.", "The starting structure is a measured one from the Crystallography Open Database, with 3 atoms in the primitive cell.", "Our PAW files hold the 4f electrons of Er in the core, as those of a trivalent ion, so its 4f moments and levels are left out unless a method treats that shell by name.", "A method without structure_from relaxed the crystal itself. Its time sums all of its runs on this crystal, with any search of magnetic orders. A method with structure_from starts from that ground state, whose runs its time leaves out, and so does one with relaxed_again_from, which then relaxes the crystal by its own method. Runs on elements and free atoms, which many crystals share, are mostly left out too. Machines differ, so like runs' times can differ severalfold. K-points are counted before symmetry."], "calculated": {"learned potentials": [{"method": "MACE-MPA-0 (a learned potential that was trained on PBE), at its own relaxed structure and not DFT's", "program": "UPET 0.3.1; MACE 0.3.16; ASE 3.30", "values": {"formation energy": -0.889}, "vCPU_hours": 0.12, "longest_run": "The learned potentials MACE-MPA-0, PET-MAD, PET-OMat and PET-OMATPES, relaxation in each (1 atom): 28 s on 4 vCPUs (AMD EPYC)", "time_is_shared_with": ["PET-OMat"]}, {"method": "PET-OMat (a learned potential that was trained on PBE), at its own relaxed structure and not DFT's", "program": "UPET 0.3.1; MACE 0.3.16; ASE 3.30", "values": {"formation energy": -0.899}, "vCPU_hours": 0.12, "longest_run": "The learned potentials MACE-MPA-0, PET-MAD, PET-OMat and PET-OMATPES, relaxation in each (1 atom): 28 s on 4 vCPUs (AMD EPYC)", "time_is_shared_with": ["MACE-MPA-0"]}], "the local density approximation": [{"method": "LDA", "program": "our DFT code", "notes": ["Its PAW files were made for PBE, and in tests two programs' LDA formation energies typically differed by 0.01 eV per atom, and by 0.02 in oxides."], "values": {"formation energy": -0.936}, "volume_above_measured_percent": -4.4, "vCPU_hours": 0.086, "longest_run": "Our DFT code, LDA relaxation (3 atoms, 3,888 k-points, 5 steps): 39 s on 4 vCPUs (Intel Xeon)"}], "GGAs": [{"method": "AM05", "program": "VASP 6.6.1", "values": {"formation energy": -0.88}, "volume_above_measured_percent": -1.5}, {"method": "BLYP", "program": "our DFT code", "values": {"formation energy": -0.971}, "volume_above_measured_percent": 10.9, "vCPU_hours": 0.1, "longest_run": "Our DFT code, BLYP relaxation (3 atoms, 3,200 k-points, 5 steps): 45 s on 4 vCPUs (Intel Xeon)"}, {"method": "PBE", "program": "VASP 6.6.1", "values": {"formation energy": -0.894}, "volume_above_measured_percent": 4.0}, {"method": "PBE", "program": "our DFT code", "values": {"formation energy": -0.893}, "volume_above_measured_percent": 4.1, "vCPU_hours": 0.08, "longest_run": "Our DFT code, PBE relaxation (3 atoms, 3,888 k-points, 4 steps): 37 s on 4 vCPUs (Intel Xeon)"}, {"method": "PBEsol", "program": "our DFT code", "values": {"formation energy": -0.904}, "volume_above_measured_percent": -1.4, "vCPU_hours": 0.082, "longest_run": "Our DFT code, PBEsol relaxation (3 atoms, 3,888 k-points, 4 steps): 36 s on 4 vCPUs (Intel Xeon)"}, {"method": "PBEsol", "program": "VASP 6.6.1", "values": {"formation energy": -0.905}, "volume_above_measured_percent": -1.3}, {"method": "revPBE", "program": "our DFT code", "values": {"formation energy": -0.88}, "volume_above_measured_percent": 6.4, "vCPU_hours": 0.091, "longest_run": "Our DFT code, revPBE relaxation (3 atoms, 3,888 k-points, 4 steps): 43 s on 4 vCPUs (Intel Xeon)"}, {"method": "RPBE", "program": "our DFT code", "values": {"formation energy": -0.875}, "volume_above_measured_percent": 7.4, "vCPU_hours": 0.089, "longest_run": "Our DFT code, RPBE relaxation (3 atoms, 3,888 k-points, 4 steps): 43 s on 4 vCPUs (Intel Xeon)"}], "GGAs with dispersion forces": [{"method": "BEEF-vdW", "program": "VASP 6.6.1", "values": {"formation energy": -0.858}, "volume_above_measured_percent": 6.6}, {"method": "optB86b-vdW", "program": "VASP 6.6.1", "values": {"formation energy": -0.928}, "volume_above_measured_percent": 1.0}, {"method": "optB88-vdW", "program": "VASP 6.6.1", "values": {"formation energy": -0.957}, "volume_above_measured_percent": 3.3}, {"method": "PBE+D3", "program": "our DFT code", "values": {"formation energy": -0.893}, "volume_above_measured_percent": 0.0, "vCPU_hours": 0.087, "longest_run": "Our DFT code, PBE+D3 relaxation (3 atoms, 3,888 k-points, 4 steps): 38 s on 4 vCPUs (Intel Xeon)"}, {"method": "rev-vdW-DF2", "program": "VASP 6.6.1", "values": {"formation energy": -0.931}, "volume_above_measured_percent": 1.4}, {"method": "revPBE+D3", "program": "our DFT code", "values": {"formation energy": -0.868}, "volume_above_measured_percent": -1.4, "vCPU_hours": 0.086, "longest_run": "Our DFT code, revPBE+D3 relaxation (3 atoms, 3,888 k-points, 4 steps): 39 s on 4 vCPUs (Intel Xeon)"}, {"method": "rVV10", "program": "VASP 6.6.1", "values": {"formation energy": -0.897}, "volume_above_measured_percent": 6.6}, {"method": "vdW-DF-cx", "program": "VASP 6.6.1", "values": {"formation energy": -0.922}, "volume_above_measured_percent": -0.7}, {"method": "vdW-DF2", "program": "VASP 6.6.1", "values": {"formation energy": -0.952}, "volume_above_measured_percent": 15.1}, {"method": "vdW-DF3-opt2", "program": "VASP 6.6.1", "values": {"formation energy": -0.934}, "volume_above_measured_percent": 0.9}, {"method": "BEEF-vdW, with its ensemble's spread", "program": "VASP 6.6.1", "relaxed_again_from": "r²SCAN", "uncertainty_of_the_calculation": {"formation energy": 0.13}, "values": {"formation energy": -0.858}}], "meta-GGAs": [{"method": "LAK", "program": "VASP 6.6.1", "values": {"formation energy": -0.875}, "volume_above_measured_percent": 8.3}, {"method": "MS2", "program": "VASP 6.6.1", "values": {"formation energy": -0.873}, "volume_above_measured_percent": -1.6}, {"method": "OFR2", "program": "VASP 6.6.1", "notes": ["In our tests this functional took one or more elements, which it isn't run on, to energies that seem too low by over 0.1 eV per atom. A compound could do the same."], "values": {"formation energy": -0.927}, "volume_above_measured_percent": -0.7}, {"method": "revTPSS", "program": "VASP 6.6.1", "notes": ["In our tests this functional took one or more elements, which it isn't run on, to energies that seem too low by over 0.1 eV per atom. A compound could do the same."], "values": {"formation energy": -0.848}, "volume_above_measured_percent": -1.1}, {"method": "r²SCAN+D3", "program": "our DFT code", "values": {"formation energy": -0.962}, "volume_above_measured_percent": -0.4, "vCPU_hours": 0.079, "longest_run": "Our DFT code, r²SCAN+D3 single point with band energies (3 atoms, 864 k-points, bands at 336 k-points): 13 s on 4 vCPUs (Intel Xeon)"}, {"method": "SCAN", "program": "VASP 6.6.1", "values": {"formation energy": -1.08}, "volume_above_measured_percent": -1.0}], "hybrid functionals": [{"method": "HSE06+D3", "program": "our DFT code", "values": {"formation energy": -0.932}, "volume_above_measured_percent": -3.5, "vCPU_hours": 0.49, "longest_run": "Our DFT code, HSE06+D3 relaxation (3 atoms, 432 k-points, 6 steps): 90 s on 16 vCPUs (AMD EPYC)"}, {"method": "r²SCAN0", "program": "our DFT code", "values": {"formation energy": -0.961}, "volume_above_measured_percent": 0.5, "vCPU_hours": 0.69, "longest_run": "Our DFT code, r²SCAN0 relaxation (3 atoms, 432 k-points, 4 steps): 2.1 min on 16 vCPUs (AMD EPYC)"}], "the RPA": [{"method": "RPA", "program": "VASP 6.6.1", "structure_from": "r²SCAN", "uncertainty_of_the_calculation": {"formation energy": 0.06}, "notes": ["The RPA's orbitals, r²SCAN's and not PBEsol's, were chosen here partly because they matched measured energies and volumes slightly better, in tests that may have included this crystal."], "values": {"formation energy": -0.9}}]}, "without_a_value": [{"methods": ["HSE06 in VASP"], "why": "Our set-up doesn't run it."}, {"methods": ["r²SCAN in ABINIT"], "why": "Our set-up doesn't run it."}, {"methods": ["r²SCAN-L in VASP"], "why": "Our set-up doesn't run it."}, {"methods": ["AFQMC on cohesion, on r²SCAN in our DFT code"], "why": "Our set-up doesn't run it: AFQMC isn't set up for Er, for want of an atomic dataset with which its Hartree–Fock and RPA parts are known to be sound."}, {"methods": ["diffusion Monte Carlo on cohesion, on r²SCAN in our DFT code"], "why": "Our set-up doesn't run it: This tool has no energy for a free atom of Er."}]}